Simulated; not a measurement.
{"material": "amorphous SiO₂/largely crystalline HfO₂ with an oxide layer of 50% Nb and 50% Sn", "family": "dipole layers between amorphous silica and largely crystalline hafnia", "design": {"dopant": "Sn", "codopant": "Nb", "share": 50}, "added_cations_1e14_per_cm2": {"Nb": 3.63, "Sn": 3.63}, "method": "Learned potentials made this structure. NEP89 quenched the two films, and PET-MAD relaxed them, and then, with every mass set to 25 u, melted the middle of the stack at 5000 K, held it at 3200 K for 4.5 ps, cooled it to 1400 K in 9 ps and then to 100 K, and relaxed it. r²SCAN at 500 eV (PAW, Γ point, dipole correction) then relaxed it for up to 12 steps, towards 0.12 eV/Å. Atoms tagged 0 stayed where the potentials put them, and those tagged 2 moved as one body. The undoped stacks' and crystalline oxides' values were calculated beforehand in the DFT code, with the same PAW files. A threshold shift is the vacuum step of a blank, which is the same stack with a layer of HfO₂, less this stack's.", "check_against_measurements": "This method missed its check: for six elements, differences between mean shifts were 0.32 V off, where 0.25 was allowed and predicting no change gives 0.44. That supports a large change's direction, and not its size. The other quantities are unchecked. No measured shift was compared for Nb. No measured shift was compared for Sn.", "limits": "There is no silicon channel, gate metal or fixed charge, and the layer was put at the interface by hand. The potentials have no explicit long-range electrostatics. PET-MAD's energies favour large dipoles more than r²SCAN's do, so it probably exaggerates differences between layers. The slab's free faces can set its gap. The melt's height is fixed by an assumed volume for each oxide, which the added thickness mostly repeats.", "note": "This is one small glass. Its step scatters from glass to glass by 0.6 to 1.2 V, depending on the layer, so only the mean of many is a prediction. A state's shares are as the DFT code divides it among the atoms, and another division would give other shares.", "zero_of_the_shifts": "The blank only adds HfO₂ to HfO₂, which should shift nothing, yet its vacuum step lies 0.26 ± 0.05 V from that of the stack with no layer, for an unknown cause. So the zero of these shifts is unsure by about that much, and those from the blank were mostly more negative than the measured ones. This layer's mean shift is negative from the blank and positive from the stack with no layer, so the calculation doesn't show which way it moves a threshold.", "threshold_shift_of_all_cells_V": {"mean": -0.095, "standard_error": 0.073, "cells": 119, "mean_from_the_stack_with_no_layer": 0.182}, "r2SCAN": {"vacuum_step_hafnia_less_silica_eV": -0.441, "slab_gap_eV": 2.495, "highest_filled_state_shares": {"O": 0.95, "Si": 0.0, "Hf": 0.05, "Sn": 0.0, "Nb": 0.0}, "lowest_empty_state_shares": {"O": 0.51, "Si": 0.02, "Hf": 0.03, "Sn": 0.32, "Nb": 0.11}, "threshold_shift_V": -0.981, "largest_force_left_eV_per_angstrom": 0.128, "dopants": {"Nb": {"effective_coordination_number": 4.36, "oxygen_bond_angstrom": 1.888, "share_of_its_oxygens_on_Si": 0.41, "share_of_its_oxygens_on_Hf": 0.35}, "Sn": {"effective_coordination_number": 4.54, "oxygen_bond_angstrom": 1.998, "share_of_its_oxygens_on_Si": 0.41, "share_of_its_oxygens_on_Hf": 0.47}}, "Si_O_Si_bridges": 40, "oxygens_on_one_Si": 16, "O_O_bonds": 0}, "structure_from_the_learned_potentials": {"cell_angstrom": [10.5, 10.5, 29.0], "elements": "O O Si O O O O O O Si Si O Si Si Si O O O Si O O O Si O O O Si Si O O Si O O O Si O Si O O Si O O O O O Si O Si O Si Si O O Si Si Si O O O O O Si O O O O Si Si O O O O Hf Hf O Hf O O Hf O Hf O O Hf Hf O Hf O Hf O O O O O O Hf O O O O O Hf O Hf O O Hf Hf O O Hf O O O O O O O O O Hf O O O O Hf O O Hf Hf Hf O O Hf O Hf Hf O O O O O Hf O Sn O O Nb O O O O O O O O Nb O O O Nb Sn O O Sn O Nb Sn O O", "tags": "10000100011111010100010000011110100100011101110110011100100100010010101011121212111122212122221111112211112121212221212212112212111122222222112211111111111111111111111111", "positions_angstrom": [[5.177, 4.391, 10.029], [2.27, 1.735, 8.259], [4.449, 5.534, 6.061], [8.019, 7.15, 5.069], [8.524, 3.012, 6.293], [1.551, 6.95, 10.668], [5.318, 6.712, 5.32], [0.569, 9.319, 8.509], [6.514, 10.289, 7.559], [3.05, 0.81, 9.34], [1.853, 7.491, 12.17], [5.86, 9.101, 9.758], [6.071, 0.172, 13.775], [9.689, 4.262, 9.93], [6.81, 8.898, 8.376], [5.328, 1.565, 14.194], [5.598, 1.404, 5.696], [8.333, 9.015, 8.989], [6.651, 0.181, 5.961], [6.735, 7.722, 7.266], [9.37, 0.597, 7.712], [1.41, 9.075, 12.184], [8.494, 4.187, 7.406], [1.124, 5.967, 8.184], [9.398, 8.479, 6.76], [2.342, 7.92, 7.038], [1.857, 1.486, 6.671], [0.076, 5.556, 13.924], [4.578, 0.973, 9.954], [4.677, 2.619, 18.176], [5.013, 3.975, 11.589], [7.057, 4.287, 8.106], [3.425, 7.313, 12.404], [2.818, 5.676, 5.967], [5.484, 4.293, 8.451], [2.047, 1.001, 13.034], [4.62, 2.615, 6.194], [8.17, 0.663, 5.524], [8.886, 5.684, 6.99], [5.185, 10.178, 10.818], [8.606, 3.843, 10.989], [3.839, 9.767, 11.673], [1.88, 10.378, 6.439], [9.228, 1.444, 12.01], [4.917, 5.581, 18.294], [0.769, 5.913, 9.744], [4.791, 5.529, 7.656], [1.57, 9.207, 16.975], [6.189, 2.988, 12.053], [1.972, 9.331, 7.672], [1.638, 6.504, 6.718], [4.955, 5.234, 12.59], [6.167, 0.022, 12.114], [4.712, 6.731, 13.172], [9.27, 1.555, 6.389], [6.573, 7.714, 5.647], [1.056, 6.699, 13.315], [0.367, 1.914, 6.112], [4.869, 4.063, 5.461], [2.561, 9.412, 15.679], [4.868, 2.918, 7.795], [9.285, 6.987, 6.107], [3.149, 9.836, 8.664], [3.493, 3.312, 11.756], [9.59, 3.572, 8.434], [6.321, 9.27, 5.174], [2.35, 10.368, 11.897], [9.541, 9.507, 8.015], [1.988, 0.729, 10.57], [3.066, 2.214, 5.874], [0.817, 4.332, 10.31], [0.346, 6.641, 5.716], [4.688, 4.212, 19.739], [8.505, 4.036, 19.846], [0.157, 7.964, 19.497], [3.148, 0.486, 22.394], [9.961, 0.152, 20.217], [8.398, 9.578, 21.915], [6.404, 1.601, 18.66], [6.646, 7.172, 23.929], [10.168, 6.332, 17.426], [10.332, 10.187, 14.499], [2.544, 8.18, 17.786], [9.112, 9.931, 16.0], [10.147, 5.733, 22.405], [3.144, 4.359, 23.879], [8.401, 3.069, 23.502], [1.23, 2.582, 18.286], [4.899, 8.32, 23.5], [3.431, 1.307, 16.462], [1.399, 6.85, 22.113], [4.896, 1.604, 22.109], [4.898, 6.852, 22.111], [3.145, 9.61, 23.862], [6.488, 0.412, 20.226], [8.914, 8.957, 19.74], [8.265, 2.357, 18.494], [9.394, 4.488, 17.832], [6.742, 8.394, 19.736], [8.301, 3.362, 14.48], [10.146, 7.172, 23.928], [3.148, 5.733, 22.406], [3.4, 0.387, 20.111], [1.215, 4.111, 19.777], [6.45, 3.153, 19.92], [10.056, 5.366, 20.316], [6.647, 5.736, 22.402], [10.104, 1.32, 18.585], [10.151, 1.919, 23.922], [0.686, 4.098, 13.408], [8.398, 8.323, 23.5], [3.017, 3.07, 19.931], [8.403, 4.328, 21.922], [1.402, 1.603, 22.103], [1.393, 9.575, 21.915], [9.108, 5.843, 13.251], [6.65, 9.615, 23.872], [2.932, 5.537, 20.307], [4.903, 9.576, 21.916], [10.152, 4.362, 23.88], [2.919, 1.501, 18.525], [3.148, 1.916, 23.929], [8.21, 8.249, 15.156], [4.558, 4.238, 15.937], [4.893, 4.326, 21.923], [4.897, 3.069, 23.504], [7.658, 0.248, 14.241], [6.648, 4.362, 23.874], [4.923, 9.48, 19.871], [8.34, 3.232, 16.449], [6.644, 6.732, 18.676], [7.06, 4.988, 17.065], [8.396, 6.852, 22.111], [10.15, 0.484, 22.396], [6.648, 1.922, 23.925], [1.398, 8.319, 23.5], [6.648, 0.486, 22.397], [3.15, 7.17, 23.931], [10.147, 9.613, 23.87], [8.399, 1.603, 22.109], [1.32, 5.707, 18.355], [10.098, 2.818, 20.12], [1.4, 3.068, 23.501], [1.398, 4.324, 21.92], [9.201, 10.255, 12.932], [8.716, 10.085, 18.071], [9.458, 1.495, 16.481], [4.724, 2.377, 15.82], [1.31, 0.081, 17.847], [6.567, 2.113, 16.53], [3.697, 8.042, 20.124], [5.35, 9.529, 14.646], [10.417, 5.702, 15.526], [9.628, 5.926, 9.791], [3.075, 3.042, 14.503], [8.532, 7.214, 18.235], [2.176, 2.901, 13.036], [6.848, 5.558, 20.243], [8.662, 8.474, 12.419], [6.107, 7.518, 12.818], [7.829, 7.23, 13.665], [8.066, 2.939, 12.609], [5.005, 10.254, 17.91], [6.832, 5.891, 14.721], [2.03, 7.271, 19.55], [0.105, 8.534, 16.654], [5.569, 5.79, 16.101], [4.399, 9.076, 16.318], [4.389, 6.76, 14.769], [5.634, 7.616, 16.961]]}, "structure_after_r2SCAN": {"cell_angstrom": [10.5, 10.5, 29.0], "elements": "O O Si O O O O O O Si Si O Si Si Si O O O Si O O O Si O O O Si Si O O Si O O O Si O Si O O Si O O O O O Si O Si O Si Si O O Si Si Si O O O O O Si O O O O Si Si O O O O Hf Hf O Hf O O Hf O Hf O O Hf Hf O Hf O Hf O O O O O O Hf O O O O O Hf O Hf O O Hf Hf O O Hf O O O O O O O O O Hf O O O O Hf O O Hf Hf Hf O O Hf O Hf Hf O O O O O Hf O Sn O O Nb O O O O O O O O Nb O O O Nb Sn O O Sn O Nb Sn O O", "tags": "10000100011111010100010000011110100100011101110110011100100100010010101011121212111122212122221111112211112121212221212212112212111122222222112211111111111111111111111111", "positions_angstrom": [[5.193, 4.338, 10.025], [2.27, 1.735, 8.259], [4.449, 5.534, 6.061], [8.019, 7.15, 5.069], [8.524, 3.012, 6.293], [1.806, 6.682, 10.651], [5.318, 6.712, 5.32], [0.569, 9.319, 8.509], [6.514, 10.289, 7.559], [3.065, 0.806, 9.34], [1.968, 7.305, 12.138], [5.802, 8.972, 9.67], [6.24, -0.26, 13.616], [9.8, 4.135, 9.948], [6.81, 8.898, 8.376], [5.549, 1.151, 14.028], [5.598, 1.404, 5.696], [8.332, 9.03, 8.993], [6.651, 0.181, 5.961], [6.735, 7.722, 7.266], [9.37, 0.597, 7.712], [1.437, 8.85, 11.956], [8.494, 4.187, 7.406], [1.124, 5.967, 8.184], [9.398, 8.479, 6.76], [2.342, 7.92, 7.038], [1.857, 1.486, 6.671], [0.283, 5.236, 13.818], [4.618, 0.901, 9.914], [5.005, 1.83, 17.881], [5.005, 3.759, 11.531], [7.057, 4.287, 8.106], [3.526, 7.289, 12.475], [2.818, 5.676, 5.967], [5.484, 4.293, 8.451], [2.022, 0.69, 13.051], [4.62, 2.615, 6.194], [8.17, 0.663, 5.524], [8.886, 5.684, 6.99], [5.183, 10.061, 10.733], [8.771, 3.584, 10.986], [3.859, 9.658, 11.593], [1.88, 10.378, 6.439], [9.13, 0.992, 11.669], [5.237, 4.732, 18.088], [0.893, 5.754, 9.747], [4.791, 5.529, 7.656], [1.854, 8.49, 16.62], [6.265, 2.889, 11.993], [1.972, 9.331, 7.672], [1.638, 6.504, 6.718], [4.656, 4.961, 12.542], [6.267, -0.253, 11.951], [4.777, 6.484, 13.067], [9.27, 1.555, 6.389], [6.573, 7.714, 5.647], [1.175, 6.481, 13.26], [0.367, 1.914, 6.112], [4.869, 4.063, 5.461], [2.827, 8.849, 15.37], [4.868, 2.918, 7.795], [9.285, 6.987, 6.107], [3.149, 9.836, 8.664], [3.608, 2.892, 11.613], [9.59, 3.572, 8.434], [6.321, 9.27, 5.174], [2.35, 10.184, 11.826], [9.541, 9.507, 8.015], [2.006, 0.669, 10.571], [3.066, 2.214, 5.874], [0.946, 4.147, 10.182], [0.346, 6.641, 5.716], [5.037, 3.366, 19.472], [8.818, 3.163, 19.592], [0.611, 7.018, 18.958], [3.468, -0.41, 22.111], [10.324, -0.766, 19.931], [8.718, 8.681, 21.632], [6.748, 0.771, 18.343], [6.967, 6.276, 23.645], [10.454, 5.523, 17.393], [10.444, 9.522, 14.102], [2.849, 7.326, 17.249], [9.377, 9.207, 15.712], [10.468, 4.837, 22.122], [3.464, 3.463, 23.596], [8.721, 2.172, 23.218], [1.546, 1.728, 18.049], [5.219, 7.424, 23.216], [3.572, 0.771, 16.176], [1.719, 5.953, 21.83], [5.217, 0.708, 21.825], [5.218, 5.955, 21.827], [3.466, 8.713, 23.579], [6.813, -0.397, 19.925], [9.203, 8.097, 19.432], [8.615, 1.504, 18.229], [9.655, 3.661, 17.59], [7.108, 7.621, 19.527], [8.654, 2.767, 14.269], [10.466, 6.275, 23.645], [3.468, 4.836, 22.122], [3.686, -0.521, 19.858], [1.564, 3.23, 19.516], [6.79, 2.292, 19.616], [10.377, 4.517, 19.983], [6.967, 4.84, 22.119], [10.441, 0.466, 18.372], [10.472, 1.023, 23.639], [0.938, 3.832, 13.258], [8.718, 7.427, 23.217], [3.366, 2.192, 19.67], [8.723, 3.432, 21.639], [1.722, 0.707, 21.82], [1.714, 8.679, 21.632], [9.333, 5.437, 13.094], [6.97, 8.719, 23.588], [3.267, 4.685, 20.029], [5.224, 8.68, 21.633], [10.473, 3.465, 23.596], [3.253, 0.65, 18.262], [3.468, 1.02, 23.645], [8.287, 7.658, 14.82], [4.927, 3.704, 15.69], [5.214, 3.429, 21.64], [5.218, 2.172, 23.22], [7.834, -0.244, 14.011], [6.969, 3.466, 23.59], [5.27, 8.708, 19.576], [8.716, 2.401, 16.204], [6.854, 5.952, 18.471], [7.452, 4.56, 16.74], [8.717, 5.956, 21.828], [10.47, -0.412, 22.112], [6.968, 1.026, 23.641], [1.718, 7.423, 23.217], [6.968, -0.41, 22.114], [3.471, 6.273, 23.648], [10.468, 8.717, 23.587], [8.72, 0.707, 21.826], [1.721, 4.743, 18.026], [10.419, 1.948, 19.876], [1.721, 2.172, 23.218], [1.718, 3.428, 21.637], [9.268, 9.828, 12.619], [8.946, 9.303, 17.805], [9.814, 0.717, 16.201], [4.94, 1.829, 15.7], [1.667, -0.754, 17.657], [6.885, 1.484, 16.284], [4.343, 7.031, 19.39], [5.556, 9.076, 14.454], [10.639, 5.234, 15.412], [9.761, 5.801, 9.939], [3.271, 2.644, 14.421], [8.818, 6.443, 18.108], [2.342, 2.566, 12.976], [7.161, 4.691, 19.971], [8.749, 8.036, 12.059], [6.195, 7.087, 12.537], [7.978, 6.774, 13.26], [8.12, 2.518, 12.44], [5.195, 9.542, 17.614], [6.933, 5.217, 14.141], [2.548, 6.347, 19.031], [0.359, 7.945, 16.283], [6.025, 5.19, 15.726], [4.617, 8.232, 15.988], [4.627, 6.5, 14.701], [5.999, 6.929, 16.754]]}, "run_times": ["melt and quench of 2 cells with the learned potential PET-MAD, 64 runs (170 atoms): 2,131 to 8,545 s each on 4 vCPUs (AMD EPYC, Intel Xeon).", "r²SCAN relaxation, 128 runs (170 atoms): 104 to 881 s each on 16 vCPUs (AMD EPYC, Intel Xeon).", "HSE06 single point, 3 runs (170 atoms): 659 to 1,040 s each on 16 vCPUs (AMD EPYC, Intel Xeon)."]}